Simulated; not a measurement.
{"formula": "ScRuPdZn", "space_group": "Pmmm", "property": "orbital make-up of the electronic states", "method": {"name": "r²SCAN, with Löwdin's projections of the states", "program": "our DFT code", "known_error": "In our tests on 61 crystals, our DFT code and VASP agreed within 0.05 eV on a centre and 1 point on a share nine times in ten, but another choice of orbitals often changes a share by 10 to 60% of itself, and typically moves a centre by 0.1 eV, or by 0.3 for an early metal's d and 0.7 for a metal's p."}, "notes": ["Our DFT code projects the states on free atoms' orbitals, made orthogonal by Löwdin's method, and our own script averages over energy, so counts and shares are approximate.", "A shell's centre is the mean energy of the middle 80% of its filled states, over all its element's atoms, and its marks are the means around their 10% and 90% points. Its count includes its share of the bonds, so a formally empty shell has one too.", "In our tests against measurement (in arXiv:1505.05245 and arXiv:2007.11150), r²SCAN put the d states of Zn and Cd 1.6 to 3.2 eV too high.", "Energies are from the Fermi level, and states are counted down to −12 eV, or −17 for Sc 3d and Zn 3d. A shell may have gaps between its marks, so its centre is a mean and needn't be a level. Weight in a distant band can pull a mark far out, and the centre too.", "Densities of states are of both spins, and are converged to about 5%, except beside narrow peaks and in dips. Those at the Fermi level are averaged over about 0.1 eV, so beside a steep edge they take in its tail.", "The rest of the states lies in shells that aren't named, such as most elements' outer s, or in no orbital, as between the atoms. Most metals' empty p shells aren't projected on, so their neighbours' counts and shares take in part of that weight.", "The d shell of Sc is wide enough to take in part of the neighbours' states, so its weight in the filled states and at the Fermi level can be too high."], "structure": {"cell": {"a": 3.305, "b": 4.208, "c": 4.318}, "sites": [["Sc", "1a", 0, 0, 0], ["Ru", "1f", 0.5, 0.5, 0], ["Pd", "1d", 0.5, 0, 0.5], ["Zn", "1g", 0, 0.5, 0.5]], "relaxed_in": "r²SCAN", "starting_structure": "a calculated one from the Alexandria database"}, "values": {"filled_shells": {"Sc 3d": {"electrons_per_atom": 1.9, "centre_eV": -2.47, "lower_mark_eV": -4.8, "upper_mark_eV": -0.7}, "Ru 4d": {"electrons_per_atom": 7.7, "centre_eV": -1.68, "lower_mark_eV": -3.8, "upper_mark_eV": -0.6}, "Pd 4d": {"electrons_per_atom": 9.4, "centre_eV": -3.44, "lower_mark_eV": -4.7, "upper_mark_eV": -1.7}, "Zn 3d": {"electrons_per_atom": 10.0, "centre_eV": -6.93, "lower_mark_eV": -7.1, "upper_mark_eV": -6.4}}, "states_at_the_fermi_level_per_eV_per_atom": 0.37, "mean_states_per_eV_per_atom_in_ranges_from_the_fermi_level": {"−1.5 to 0 eV": 0.96, "−0.3 to 0 eV": 0.47, "0 to 0.3 eV": 0.34, "0 to 1.5 eV": 0.29}, "shares_at_the_fermi_level_percent": {"Ru 4d": 45, "Sc 3d": 16, "Pd 4d": 7, "Zn 3d": 1, "the rest": 30}, "states_at_the_fermi_level_per_eV_per_atom_of_its_element": {"Sc 3d": 0.24, "Ru 4d": 0.66, "Pd 4d": 0.11, "Zn 3d": 0.015}}, "ground_state": {"method": "r²SCAN", "program": "our DFT code", "energy_above_hull_meV_per_atom": 6, "magnetic_order": "none"}, "notes_on_the_results": {"notes": ["Within 1.5 eV of the Fermi level the density of states, per eV and atom and averaged over about 0.1 eV, is highest (1.41) at the lower end of that range. Within 1.5 eV of the Fermi level it is lowest (0.12) at +0.90 eV."]}, "run_times": {"this_property": ["Our DFT code, r²SCAN single point with density of states (4 atoms, 792 k-points, 4,800-point k-mesh for the density of states): 33 s on 4 vCPUs (AMD EPYC)."]}}